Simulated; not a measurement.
{"formula": "Ho2InGe2", "space_group": "P4/mbm", "property": "optical response and colour of a metal", "method": {"name": "r²SCAN", "program": "our DFT code", "known_error": "In our tests on 21 metals, its reflectance near 633 nm missed the measured one by 4 percentage points in the median, but by 19 to 28 in copper, TiN and AuAl₂, and in an earlier test by 38 in VN."}, "notes": ["The spectrum is that of independent particles, without local fields or spin–orbit coupling. The free electrons' damping isn't calculated, but taken as 0.1 eV. The transitions between bands are smeared by 0.1 eV, and their lifetimes, which would smooth peaks and dips, are left out.", "A reflectance is a flat surface's at normal incidence, and the colour is that of its mirror reflection in daylight. They and ε are means over polarisations. The film is free-standing and has that mean ε, and the sunlight is AM1.5G. The sphere is far smaller than the wavelength, and a value for a range is a mean over photon energy. The dip is the lowest clear local minimum from 390 to 750 nm, and its place is only rough.", "The 4f electrons of Ho are held in the core, so every transition from or to them is missing.", "The lowest plasmon is taken as the first energy at which ε₁ rises through zero with an ε₂ under 2, or under 5 if that zero is sharp. The strongest peak of energy loss can lie far higher. Over 8 eV ε₁ often grazes zero, so the plasmon can be many eV wide, and another zero could have counted. Its energy hasn't been tested against measurement.", "The remaining notes are on the crystal's structure and ground state.", "Ho is calculated as trivalent, with its 4f electrons held in the core, so their moment and levels are left out. Its PAW file is pslibrary's, regenerated with an added f projector that was set by agreement with VASP."], "values": {"unscreened_plasma_energy_of_free_electrons_eV": 3.7, "least_unscreened_plasma_energy_over_polarisations_eV": 3.57, "polarisation_of_plasmon_and_onset": "none, as they are those of the mean ε", "lowest_plasmon_eV": 14.54, "interband_onset_eV": null, "reflectance_percent": {"450 nm": 53, "550 nm": 50, "633 nm": 59, "650 nm": 59}, "permittivity_at_633_nm": {"ε1": -1.5, "ε2": 28}, "dip_in_reflectance": {"wavelength_nm": 530, "reflectance_percent": 49}, "interband_ε2": {"0.5 eV": 31, "0.75 eV": 27, "1 eV": 30, "1.25 eV": 30, "1.5 eV": 25, "2 eV": 25, "3 eV": 21, "5 eV": 8.0}, "plasmonic_quality_−ε1/ε2_at_633_nm": 0.05, "colour_CIELAB": {"L*": 78, "a*": 6, "b*": 0, "C*": 6}, "sunlight_absorbed_by_an_opaque_piece_percent": 44, "daylight_through_a_10_nm_film_percent": 22, "width_of_hyperbolic_range_eV": 0.0, "absorption_of_a_small_sphere_in_water_um2_per_um3": {"400 to 700 nm": 12, "700 to 1350 nm": 4.5}, "mean_interband_ε2_from_800_to_2500_nm": 29}, "structure": {"cell": {"a": 7.328, "c": 4.153}, "sites": [["Ho", "4g", 0.1786, 0.6786, 0], ["In", "2b", 0, 0, 0.5], ["Ge", "4h", 0.3788, 0.8788, 0.5]], "relaxed_in": "r²SCAN", "starting_structure": "a measured one from the Crystallography Open Database"}, "ground_state": {"method": "r²SCAN", "program": "our DFT code", "energy_above_hull_meV_per_atom": 5, "magnetic_order_without_4f_moments": "none"}, "notes_on_the_results": {"notes": ["The free electrons' plasma energy is 3.70 eV (3.6 across c and 4.0 along c). The mean ε₁ first rises through zero at 0.67 eV, but with an ε₂ of 32 that is too damped to count as a plasmon. The lowest zero that is sharp, or has little loss, is the plasmon at 14.54 eV.", "Up to 8 eV, the mean ε₂ of the transitions between bands has local peaks of 31 at 1.8 eV and 23 at 2.8 eV. It is already over 1 at 0.3 eV, the lowest energy that is looked at, so no onset is given. A clear window, in which it stays under 1 just above the plasmon, is looked for only where the plasmon lies under 5 eV.", "At 633 nm, depending on the polarisation, it reflects 62% across c and 55% along c, a contrast of 7 points.", "The absorption of a small sphere of it in water has no strong, clear peak between 0.5 and 5 eV, but rises to 65 μm² per μm³ by 5 eV. The sphere's plasmon needs ε₁ near −3.5 and a small ε₂.", "From 2.84 eV to 4.68 eV, ε₁ is negative for one polarisation and positive for another, and that is the widest of several such stretches. But to count as hyperbolic it has to be larger in size than ε₂ in both, and no such range is 0.05 eV wide. Within that stretch it comes nearest at 3.36 eV, where ε is −9.4 + 19i across c and 3.4 + 9.9i along c."]}, "run_times": {"this_property": ["Our DFT code, r²SCAN single point with independent-particle optics (10 atoms, 252 k-points, 84 empty bands): 26 min on 4 vCPUs (AMD EPYC)."]}}